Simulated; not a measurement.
{"formula": "LiPuBr3", "space_group": "P2_1/m", "property": "band gap", "method": {"name": "HSE06, without phonons or spin–orbit coupling", "program": "dft", "known_error": "We have no test on such magnets, and in our tests on four magnetic dioxides of actinides HSE06 missed the measured gap by 0.3 eV on average."}, "notes": ["Spin–orbit coupling, which is left out, splits the 5f bands of plutonium, and may change this gap markedly.", "HSE06's band edges were sought on its k-mesh, at points where the ground state's bands lie at or near their edges, and where its own levels pointed to a narrower gap. So a place that symmetry doesn't fix is usually taken from those bands, and is only rough.", "HSE06 with spin–orbit coupling isn't set up here for magnets.", "Coordinates of k are in the reciprocal axes of the conventional cell.", "The remaining notes are on the crystal's structure and ground state.", "A partly filled 5f shell has several states in r²SCAN, and a calculation can end in one that is up to 0.1 eV per atom above the lowest, with another gap and another ranking of the magnetic orders. In our tests, r²SCAN put plutonium's dihalides, Pu₂Cl₅ and Pu₂Br₅ 50 to 150 meV per atom below mixtures of the metal and the trihalide. That is doubtful, since a study of the phase diagram of Pu and PuCl₃ found no lower chloride (Los Alamos report LADC-5728).", "r²SCAN puts the filled 5f levels of plutonium too high and the empty ones too low, so the real gap may be much wider than r²SCAN's, as it was by 1.5 to 2 eV in our tests of three dioxides.", "The ground state's two gaps alone don't show whether spin–orbit coupling has inverted the bands.", "r²SCAN+rVV10 can choose the wrong magnetic order, or give one to a crystal that really has none."], "caution": "The crystal's structure or ground state is in some doubt; see the notes after the results.", "structure": {"cell": {"a": 7.423, "b": 4.018, "c": 9.787, "beta": 93.83}, "sites": [["Li", "2e", 0.1141, 0.25, 0.3972], ["Pu", "2e", 0.4225, 0.25, 0.8505], ["Br", "2e", 0.079, 0.25, 0.6599], ["Br", "2e", 0.4322, 0.25, 0.3374], ["Br", "2e", 0.7823, 0.25, -0.0021]], "relaxed_in": "r²SCAN+rVV10", "starting_structure": "a calculated one from the Alexandria database"}, "values": {"band_gap_eV": 1.16, "gap_type": "direct", "valence_top_at": "near k = (0.33, 0.2, 0.17)", "conduction_bottom_at": "near k = (0.33, 0.2, 0.17)", "least_direct_gap_eV": 1.16, "band_gap_with_spin_orbit_eV": null}, "ground_state": {"method": "r²SCAN+rVV10", "program": "dft", "energy_above_hull_meV_per_atom": 50, "band_gap_eV": 0.18, "band_gap_with_spin_orbit_eV": 0.28, "magnetic_order": "ferromagnetic", "kind_of_order_is_decided_in_this_method": false}, "notes_on_the_results": {"notes": ["Both edges belong to the majority spin.", "The valence bands are as high at a point near k = (0, 0.2, 0.5), to within 0.01 eV.", "The conduction bands are as low at the zone-boundary point k = (0, 0, 0.5), to within 0.01 eV.", "The remaining notes are on the crystal's structure and ground state.", "The ground state's moments on plutonium are the spins alone, without the orbital moments that spin–orbit coupling brings. The real moments on plutonium, and their order, may be quite different, or they may vanish.", "The magnetic order is undecided, since the lowest states are too close to rank with confidence."]}, "run_times": {"this_property": ["HSE06 single point with band energies, 2 runs (10 atoms, 30 k-points, bands at 10 k-points, spin-polarised): 7.2 min each on 16 vCPUs (Intel Xeon).", "PBEsol+U single point, 2 runs (10 atoms, 8 k-points, spin-polarised): 12 to 78 s each on 4 vCPUs (Intel Xeon).", "PBEsol+U search for the lowest filling of the orbitals (10 atoms, 8 k-points, spin-polarised, light settings): 75 s on 4 vCPUs (Intel Xeon).", "Together these used 4.0 vCPU-hours."]}}